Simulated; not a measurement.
{"formula": "CaNi2Sb2", "space_group": "C2/m", "property": "optical response and colour of a metal", "method": {"name": "r²SCAN", "program": "dft", "known_error": "In our tests on 21 metals, its reflectance near 633 nm missed the measured one by 4 percentage points in the median, but by 19 to 28 in copper, TiN and AuAl₂, and in an earlier test by 38 in VN."}, "notes": ["The spectrum is that of independent particles, without local fields or spin–orbit coupling. The free electrons' damping isn't calculated, but taken as 0.1 eV. The transitions between bands are smeared by 0.1 eV, and their lifetimes, which would smooth peaks and dips, are left out.", "A reflectance is a flat surface's at normal incidence, and the colour is that of its mirror reflection in daylight. They and ε are means over polarisations. The film is free-standing and has that mean ε, and the sunlight is AM1.5G. The sphere is far smaller than the wavelength, and a value for a range is a mean over photon energy. The dip is the lowest clear local minimum from 390 to 750 nm, and its place is only rough.", "The lowest plasmon is taken as the first energy at which ε₁ rises through zero with an ε₂ under 2, or under 5 if that zero is sharp. The strongest peak of energy loss can lie far higher. Over 8 eV ε₁ often grazes zero, so the plasmon can be many eV wide, and another zero could have counted. Its energy hasn't been tested against measurement."], "caution": "The crystal's structure or ground state is in some doubt; see the notes after the results.", "structure": {"cell": {"a": 5.971, "b": 6.382, "c": 5.944, "beta": 117.02}, "sites": [["Ca", "2a", 0, 0, 0], ["Ni", "4h", 0, 0.2073, 0.5], ["Sb", "4i", 0.3917, 0, 0.7198]], "relaxed_in": "r²SCAN", "starting_structure": "a calculated one from the Alexandria database"}, "values": {"unscreened_plasma_energy_of_free_electrons_eV": 4.55, "least_unscreened_plasma_energy_over_polarisations_eV": 4.22, "polarisation_of_plasmon_and_onset": "in the direction in which the crystal conducts best", "lowest_plasmon_eV": 14.97, "interband_onset_eV": null, "reflectance_percent": {"450 nm": 34, "550 nm": 42, "633 nm": 52, "650 nm": 53}, "permittivity_at_633_nm": {"ε1": -2.9, "ε2": 13}, "dip_in_reflectance": {"wavelength_nm": 450, "reflectance_percent": 34}, "interband_ε2": {"0.5 eV": 31, "0.75 eV": 15, "1 eV": 13, "1.25 eV": 18, "1.5 eV": 18, "2 eV": 12, "3 eV": 11, "5 eV": 7.0}, "plasmonic_quality_−ε1/ε2_at_633_nm": 0.22, "colour_CIELAB": {"L*": 72, "a*": 6, "b*": 11, "C*": 13}, "sunlight_absorbed_by_an_opaque_piece_percent": 48, "daylight_through_a_10_nm_film_percent": 42, "width_of_hyperbolic_range_eV": 0.0, "absorption_of_a_small_sphere_in_water_um2_per_um3": {"400 to 700 nm": 20, "700 to 1350 nm": 7.4}, "mean_interband_ε2_from_800_to_2500_nm": 17}, "ground_state": {"method": "r²SCAN", "program": "dft", "energy_above_hull_meV_per_atom": 21, "magnetic_order": "none"}, "notes_on_the_results": {"notes": ["The free electrons' plasma energy is 4.55 eV (5.1 nearly perpendicular to the ab plane, 4.3 along b and 4.2 at 5° from a). The plasmon is given for light polarised in the direction in which the crystal conducts best. That polarisation's ε₁ first rises through zero at 2.38 eV, but with an ε₂ of 7.3 that is too damped to count as a plasmon. The lowest zero that is sharp, or has little loss, is the plasmon at 14.97 eV.", "Up to 8 eV, the mean ε₂ of the transitions between bands has local peaks of 18 at 1.4 eV, 11 at 3.3 eV and 8.6 at 5.6 eV. For light polarised in the direction in which the crystal conducts best, the ε₂ of the transitions between bands is already over 1 at 0.3 eV, the lowest energy that is looked at, so no onset is given. A clear window, in which it stays under 1 just above the plasmon, is looked for only where the plasmon lies under 5 eV.", "At 633 nm, depending on the polarisation, the reflectance runs from 47 to 57%, a contrast of 10 points.", "Between 0.5 and 5 eV, a small sphere of it in water absorbs with its most prominent peak at 2.37 eV, where its cross-section for each volume is 24 μm² per μm³ and ε is −2.2 + 7.3i for the polarisation that absorbs most. By 5 eV that cross-section has risen further, to 52. The sphere's plasmon needs ε₁ near −3.5 and a small ε₂.", "From 3.63 eV to 4.87 eV, ε₁ is negative for one polarisation and positive for another, and that is the widest of several such stretches. But to count as hyperbolic it has to be larger in size than ε₂ in both, and no such range is 0.05 eV wide. Within that stretch it comes nearest at 4.35 eV, where ε is −0.80 + 8.1i at 17° from a and 0.77 + 7.5i at 10° from c.", "The remaining notes are on the crystal's structure and ground state.", "Another structure of this formula, one from Alexandria in space group P4/nmm, lies 7 meV per atom below the crystal."]}, "run_times": {"this_property": ["r²SCAN single point with independent-particle optics (5 atoms, 600 k-points, 150-point k-mesh for the optics, 84 bands, k·p interpolation between the k-points): 56 s on 4 vCPUs (AMD EPYC)."]}}